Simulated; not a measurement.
{"formula": "SmZrF7", "space_group": "P2_1", "property": "band gap under pressure", "method": {"name": "r²SCAN, from cells of slightly less and more volume with the shape and atoms relaxed, at 0 K", "program": "our DFT code", "known_error": "In our tests of r²SCAN on nine mostly stiff crystals without moments, the gap's dE/d ln V was on average 1.0 eV from the measured one and its dE/dP 7 meV per GPa, though a soft crystal's error per GPa can be many times that; none of those tests used our PAW files with 4f in the core."}, "notes": ["The remaining notes are on the crystal's structure and ground state.", "Sm is calculated as trivalent, with its 4f electrons held in the core, so their moment and levels are left out. Its PAW file is pslibrary's, regenerated with an added f projector that was set by agreement with VASP.", "The gap in r²SCAN is usually too narrow, but the 4f levels that are left out, above all Pr's and Tb's, can really lie inside a wide gap, and make the real one narrower still."], "caution": "Some of these results are doubtful; see the notes after them.", "structure": {"cell": {"a": 6.164, "b": 5.811, "c": 8.333, "beta": 102.71}, "sites": [["Sm", "2a", 0.1551, 0, 0.1873], ["Zr", "2a", 0.3128, 0.9909, 0.7248], ["F", "2a", 0.0673, 0.224, 0.7109], ["F", "2a", 0.0526, 0.3096, 0.0246], ["F", "2a", 0.1004, 0.7224, 0.7084], ["F", "2a", 0.2641, -0.0016, 0.4786], ["F", "2a", 0.3576, 0.9853, 0.9713], ["F", "2a", 0.4491, 0.2512, 0.2675], ["F", "2a", 0.4412, 0.7273, 0.255]], "relaxed_in": "r²SCAN", "starting_structure": "a measured one from the Crystallography Open Database"}, "values": {"gap_slope_with_pressure_meV_per_GPa": null, "gap_slope_with_log_volume_eV": null, "least_direct_gap_slope_with_log_volume_eV": null, "hydrostatic_bulk_modulus_GPa": null}, "ground_state": {"method": "r²SCAN", "program": "our DFT code", "energy_above_hull_meV_per_atom": 26, "band_gap_eV": 6.92, "magnetic_order_without_4f_moments": "none"}, "notes_on_the_results": {"notes": ["Under pressure the structure rearranges, with atoms moving by up to 0.17 Å, so the numbers that follow may be far off, and don't count as results. With 2% less and more volume (steps of 0.02 in ln V), and the shape and atoms relaxed, the pressure changes by +0.78 and −1.09 GPa, which is a bulk modulus of 46.8 GPa. Each 1% of volume changes a by 0.09%, b by 0.66% and c by 0.30%, and the angles too. The r²SCAN gap changes by +84 meV when squeezed and by −104 meV when stretched. Those make no single slope. The squeezed side alone gives a dE/d ln V of −4.20 eV and the stretched side −5.19, and neither counts as a result. The least direct gap changes by +94 meV when squeezed and by −107 meV when stretched. Those make no single slope. The squeezed side alone gives a dE/d ln V of −4.72 eV and the stretched side −5.33, and neither counts as a result.", "The remaining notes are on the crystal's structure and ground state.", "Another structure of this formula, one from the Materials Project in space group P2_1/c, lies 5 meV per atom below the crystal."]}, "run_times": {"this_property": ["Our DFT code, r²SCAN relaxation in a fixed cell, 9 runs (18 atoms, 150 k-points): from 30 s (2 steps) to 3.9 min (8 steps) on 16 vCPUs, summing to 17 min.", "Our DFT code, r²SCAN single point with band energies, 3 runs (18 atoms, 36 k-points): from 10 s to 13 s (both of those: bands at 50 k-points) on 16 vCPUs, summing to 34 s.", "Together these used 4.8 vCPU-hours."]}}